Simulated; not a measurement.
{"material": "amorphous C₄₅Si₃₉H₁₆ at 2.617 g/cm³", "family": "covalent amorphous films", "design": {"base": "C", "second": "Si", "second_percent": 39, "third": "H", "third_percent": 16, "fourth": null, "fourth_percent": 0, "packing": 105}, "nominal_atomic_percent": {"C": 45.0, "H": 16.0, "Si": 39.0}, "method": "One cell of this glass, which learned potentials quenched from the melt and DFT then relaxed. One cell's values scatter about the glass's. Springs hindered gas molecules from forming while it was hot, and where there is Si they also hinder any O from bonding to C or H. The density is an input. So fast a quench leaves far more dangling bonds than a real film has, and the composition may really crystallise or unmix. VASP then calculated the cells in r²SCAN+rVV10 at one k-point, without spin. A cell counts as relaxed if no force is over 0.15 eV/Å. A learned potential proposes how the ions follow a strain or a field, and directions in which it slides are pinned. That can leave one cell's modulus a fifth too high. The moduli are Voigt's averages, an upper bound. Neighbours are counted within 0.4 Å of the sum of their covalent radii but not across four-membered rings, and their means are over the atoms other than hydrogen. The mean bond length averages each kind of bond's median, and leaves out bonds to hydrogen. The formation energy is from the elements' crystals and molecules, whose runs had their own cutoff and k-meshes, with no correction. The electrons' responses are plain r²SCAN's. The spectrum is of independent electrons on a finer mesh, with the empty bands raised by HSE06's shift. The index is at 633 nm, from ε∞ in a finite field, with that spectrum's dispersion. A defect's absorption can pull a cell's index below √ε∞.", "check_against_measurements": {"summary": "Against measurements on deposited films, at their measured densities, this method's mean error, and its root-mean-square error in a change, were: Young's modulus 15% high and 31% (9 cases, and 4 with no value); index 31% high and 76% (10 cases, and 7 with no value); dielectric constant κ 4% low and 23% (13 cases, and 1 with no value). Over amorphous materials of all sorts, they were 1% high and 2% for 50 bond lengths, and 1% high and 13% for 53 coordination numbers. The index did no better than predicting no change. No formation energy or thermal conductivity was compared.", "properties": {"Young's modulus": {"bar": "missed, with an error in a change of 31%, against a bar of 22% and 143% for predicting no change", "least_change_taken_as_resolved": "37%"}, "dielectric constant κ": {"bar": "missed, with an error in a change of 23%, against a bar of 15% and 40% for predicting no change", "least_change_taken_as_resolved": "27%"}, "mean bond length": {"bar": "missed, with an error in a change of 2.7% among films, against a bar of 2% and 22% for predicting no change", "least_change_taken_as_resolved": "4%"}, "mean coordination number": {"bar": "missed, with an error in a change of 13% (15% among films), against a bar of 10% and 69% for predicting no change", "least_change_taken_as_resolved": "17%"}}, "failed": {"refractive index": "an error in a change of 76%, against a bar of 3.5% and 18% for predicting no change"}}, "atoms_in_the_cell": {"C": 50, "H": 18, "Si": 44}, "density_g_per_cm3": 2.617, "youngs_modulus_gpa": 243.017, "mean_coordination": 3.851, "mean_bond_length_angstrom": 1.899, "formation_energy_ev_per_atom": 0.128, "pressure_gpa": -1.572, "bulk_modulus_gpa": 133.909, "shear_modulus_gpa": 101.466, "electronic_dielectric_constant": 6.801, "hse06_gap_between_levels_at_gamma_ev": 2.413, "failures": [], "structure_from_the_learned_potential": {"cubic_cell_side_angstrom": 10.557, "positions_angstrom": {"C": [[1.726, 9.632, 1.64], [2.482, 1.912, 10.54], [8.869, 7.853, 0.539], [1.732, 6.814, 7.122], [0.152, 4.808, 5.339], [6.55, 4.812, 6.456], [9.891, 5.503, 8.297], [3.287, 4.453, 5.454], [3.783, 9.4, 3.786], [7.837, 9.831, 8.609], [7.896, 3.049, 1.477], [6.693, 2.178, 7.47], [9.571, 8.354, 3.744], [9.216, 1.993, 4.947], [2.176, 4.176, 1.849], [9.387, 9.958, 8.619], [3.061, 4.722, 2.69], [7.912, 5.789, 4.511], [7.359, 4.347, 9.461], [6.873, 8.823, 5.172], [0.424, 2.151, 2.341], [3.855, 8.678, 6.288], [0.644, 8.589, 1.537], [0.981, 1.592, 7.89], [6.75, 5.901, 1.717], [10.108, 5.673, 2.355], [4.26, 5.51, 10.4], [3.57, 1.806, 3.05], [8.706, 2.966, 4.173], [4.967, 6.527, 4.31], [4.707, 6.258, 7.655], [4.811, 0.2, 8.743], [5.183, 0.704, 5.449], [7.729, 5.189, 5.896], [2.028, 0.531, 5.791], [6.027, 7.949, 10.032], [8.682, 0.596, 5.181], [1.185, 6.288, 10.288], [2.412, 4.106, 8.344], [10.458, 3.459, 10.394], [5.823, 3.712, 3.731], [4.463, 10.303, 0.87], [10.212, 8.604, 8.708], [6.777, 0.791, 2.852], [3.823, 7.408, 1.615], [3.203, 8.27, 9.374], [1.119, 9.742, 5.747], [1.94, 7.065, 4.137], [1.911, 1.584, 6.676], [9.395, 7.41, 6.386]], "H": [[0.345, 3.765, 5.604], [4.017, 4.742, 0.578], [10.163, 2.152, 5.467], [8.69, 0.437, 6.267], [0.934, 0.581, 8.297], [6.866, 1.453, 10.031], [1.498, 10.355, 2.424], [10.514, 1.826, 7.57], [5.318, 2.228, 1.041], [7.652, 2.274, 6.952], [2.318, 8.921, 9.357], [9.721, 10.481, 7.727], [0.288, 1.312, 3.0], [0.14, 0.061, 3.464], [0.353, 2.996, 3.03], [1.708, 10.24, 0.736], [9.684, 0.064, 9.441], [7.321, 2.374, 0.823]], "Si": [[4.855, 5.492, 5.924], [3.827, 0.925, 10.157], [6.645, 0.802, 8.722], [9.131, 4.545, 9.612], [3.562, 0.565, 4.468], [6.892, 0.078, 4.602], [0.089, 7.873, 10.43], [0.448, 8.252, 6.996], [7.198, 2.649, 3.154], [6.354, 7.112, 8.331], [5.392, 6.726, 0.734], [8.643, 6.231, 1.268], [4.021, 3.551, 3.763], [8.926, 7.207, 8.207], [8.342, 7.63, 4.878], [6.358, 5.495, 3.524], [1.785, 5.737, 5.481], [5.094, 1.098, 2.006], [3.384, 7.53, 7.638], [5.058, 8.322, 4.819], [2.197, 2.309, 1.755], [9.415, 8.992, 1.994], [0.675, 4.907, 0.953], [6.327, 3.894, 8.109], [7.555, 8.959, 10.339], [2.49, 8.687, 4.961], [3.443, 6.465, 3.166], [10.136, 9.937, 4.608], [0.426, 7.305, 3.022], [1.447, 2.78, 9.329], [4.216, 4.773, 8.739], [5.298, 2.3, 6.263], [8.066, 0.187, 1.471], [7.252, 4.497, 0.638], [1.201, 5.629, 8.481], [4.723, 9.225, 9.883], [9.466, 5.51, 6.527], [6.808, 9.012, 7.124], [3.02, 3.154, 6.765], [3.492, 9.177, 1.988], [2.937, 6.847, 0.042], [4.81, 10.138, 6.963], [9.446, 4.746, 3.931], [9.589, 2.259, 1.091]]}}, "structure_relaxed_by_dft": {"cubic_cell_side_angstrom": 10.557, "positions_angstrom": {"C": [[1.721, 9.647, 1.683], [2.435, 1.879, 10.527], [8.881, 7.848, 0.556], [1.748, 6.818, 7.128], [0.137, 4.801, 5.376], [6.518, 4.828, 6.497], [9.884, 5.525, 8.347], [3.25, 4.468, 5.42], [3.815, 9.382, 3.772], [7.839, 9.793, 8.57], [7.852, 3.052, 1.524], [6.747, 2.207, 7.376], [9.57, 8.329, 3.752], [9.222, 1.959, 4.967], [2.189, 4.145, 1.829], [9.391, 9.963, 8.592], [3.11, 4.706, 2.647], [7.909, 5.776, 4.555], [7.304, 4.416, 9.464], [6.872, 8.786, 5.153], [0.402, 2.158, 2.374], [3.862, 8.684, 6.271], [0.639, 8.604, 1.55], [0.974, 1.625, 7.848], [6.726, 5.875, 1.783], [10.096, 5.656, 2.37], [4.258, 5.518, 10.406], [3.554, 1.78, 3.027], [8.712, 2.938, 4.191], [4.952, 6.508, 4.31], [4.702, 6.243, 7.673], [4.82, 0.219, 8.71], [5.217, 0.714, 5.396], [7.715, 5.206, 5.963], [2.057, 0.532, 5.79], [6.029, 7.944, 10.047], [8.667, 0.561, 5.182], [1.193, 6.288, 10.302], [2.416, 4.106, 8.339], [10.423, 3.454, 10.393], [5.815, 3.566, 4.01], [4.459, 10.311, 0.843], [10.239, 8.623, 8.725], [6.774, 0.755, 2.804], [3.827, 7.42, 1.622], [3.212, 8.284, 9.369], [1.132, 9.75, 5.715], [1.933, 7.06, 4.13], [1.956, 1.589, 6.673], [9.407, 7.422, 6.401]], "H": [[0.361, 3.761, 5.654], [3.974, 4.779, 0.602], [10.188, 2.108, 5.465], [8.627, 0.388, 6.27], [0.876, 0.612, 8.247], [6.944, 1.474, 9.943], [1.505, 10.325, 2.52], [10.531, 1.919, 7.486], [5.325, 2.28, 1.07], [7.766, 2.377, 7.0], [2.326, 8.943, 9.352], [9.716, 10.475, 7.685], [0.237, 1.37, 3.088], [0.074, 0.056, 3.433], [0.369, 3.06, 2.999], [1.683, 10.29, 0.798], [9.659, 0.096, 9.408], [7.278, 2.397, 0.844]], "Si": [[4.82, 5.497, 5.928], [3.798, 0.925, 10.117], [6.655, 0.808, 8.636], [9.095, 4.569, 9.645], [3.597, 0.548, 4.448], [6.889, 0.033, 4.563], [0.113, 7.883, 10.445], [0.469, 8.257, 7.001], [7.194, 2.592, 3.196], [6.377, 7.077, 8.346], [5.392, 6.712, 0.752], [8.633, 6.212, 1.28], [3.982, 3.523, 3.753], [8.927, 7.233, 8.232], [8.343, 7.606, 4.892], [6.352, 5.452, 3.606], [1.764, 5.744, 5.483], [5.088, 1.095, 1.974], [3.404, 7.544, 7.64], [5.063, 8.298, 4.802], [2.171, 2.278, 1.754], [9.41, 8.993, 2.011], [0.684, 4.896, 0.967], [6.305, 3.854, 8.127], [7.569, 8.939, 10.311], [2.504, 8.678, 4.939], [3.434, 6.455, 3.152], [10.129, 9.919, 4.603], [0.416, 7.29, 3.027], [1.43, 2.79, 9.318], [4.205, 4.758, 8.758], [5.483, 2.422, 5.965], [8.079, 0.185, 1.421], [7.239, 4.499, 0.656], [1.207, 5.636, 8.49], [4.734, 9.234, 9.876], [9.462, 5.52, 6.571], [6.782, 8.982, 7.105], [3.083, 3.17, 6.732], [3.49, 9.19, 1.981], [2.947, 6.86, 0.046], [4.83, 10.175, 6.909], [9.445, 4.735, 3.956], [9.573, 2.265, 1.112]]}}, "run_times": ["melt and quenches on learned NEPs in LAMMPS, and an anneal on PET-MAD-S 1.6, 6 runs (112 to 113 atoms): 2,830 to 5,037 s each on 4 vCPUs (AMD EPYC, Intel Xeon).", "r²SCAN+rVV10 relaxation in VASP, 6 runs (112 to 113 atoms): 244 to 944 s each on 16 vCPUs (AMD EPYC, Intel Xeon).", "r²SCAN response to a field in VASP, with no result, 3 runs: 69 to 84 s each on 16 vCPUs (AMD EPYC).", "r²SCAN+rVV10 elastic constants in VASP, 6 runs (112 to 113 atoms): 791 to 1,185 s each on 16 vCPUs (AMD EPYC, Intel Xeon).", "HSE06 levels in VASP, 4 runs (112 to 113 atoms): 60 to 786 s each on 16 vCPUs (AMD EPYC, Intel Xeon).", "r²SCAN optical spectrum in VASP, 4 runs (112 to 113 atoms): 444 to 725 s each on 16 vCPUs (AMD EPYC).", "r²SCAN response to a field in VASP (112 atoms): 1,144 s on 16 vCPUs (AMD EPYC).", "r²SCAN+rVV10 force constants in VASP (112 atoms): 801 s on 16 vCPUs (AMD EPYC)."]}